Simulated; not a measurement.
{"formula": "Ba4RhSbO8", "space_group": "Cmmm", "property": "doping limits", "method": {"name": "r²SCAN supercells of the charged native defects, at one k-point, corrected for their size, and set against HSE06's band edges", "program": "VASP 6.6.1, with our DFT code for the band edges and the permittivity, and pydefect 0.10.1 for the correction", "known_error": "Where two crystals' limits differed by 0.75 eV or more, the one with the lower value had reached the higher measured carrier density in 26 of 26 p-type pairs, mostly against three oxides, and 36 of 47 n-type ones, and in wide gaps the limits can be too hopeful by 0.7 eV or more."}, "notes": ["The limits are from vacancies of Ba, Rh, Sb and O; interstitial Ba, Rh, Sb and O; the antisites O on Ba, O on Rh, O on Sb, Ba on O, Rh on O, Rh on Ba, Sb on O, Sb on Ba, Sb on Rh and Rh on Sb. Net charges are in brackets, with any spin. With its electrons paired, each is taken at its usual charges, or, if it has none, at growing charges of both signs, up to one that is too great for it, and beyond 4 only as far as its ions' full charges lead. Unpaired electrons are tried where one of those states has a level for them. A listed state needn't be the defect's stable one anywhere in the gap, and at a high charge may include carriers that the host traps beside it. The supercell has 84 atoms, and its images lie 11.5 Å apart. There, at one mean-value k-point, away from Γ, VASP relaxed 148 defect structures with PBEsol, and then, with r²SCAN, each defect's best at each charge that it held. A relaxation stops, often at its first step in the second functional, once it is predicted to gain under 4 meV more in the first or 8 meV in the second, and that gain is counted. One that runs out of steps may have up to 50 meV left. The size correction (after Kumagai and Oba) uses a static permittivity of 12.8 to 15.8 by axis.", "A limit is the Fermi level at which the first of these native defects costs nothing, and says nothing of whether a dopant dissolves or is shallow."], "caution": "The crystal's structure or ground state is in some doubt; see the notes after the results.", "structure": {"cell": {"a": 5.76, "b": 13.321, "c": 5.76}, "sites": [["Ba", "4i", 0, 0.3535, 0], ["Ba", "4j", 0, 0.144, 0.5], ["Rh", "2a", 0, 0, 0], ["Sb", "2c", 0.5, 0, 0.5], ["O", "4i", 0, 0.158, 0], ["O", "4j", 0, 0.3509, 0.5], ["O", "8o", 0.2535, 0, 0.2576]], "relaxed_in": "r²SCAN", "starting_structure": "a guess, made by putting other elements into another crystal's structure, and relaxing or resizing it with learned potentials"}, "values": {"host_band_gap_eV": 1.84, "p_type_limit_above_valence_band_eV": 0.85, "n_type_limit_below_conduction_band_eV": 0.08, "growth_for_these_limits": "the best for each doping"}, "ground_state": {"method": "r²SCAN", "program": "our DFT code", "energy_above_hull_meV_per_atom": 0, "magnetic_order": "none"}, "notes_on_the_results": {"notes": ["Aligned by the mean electrostatic potential, HSE06's valence-band top lies 0.99 eV below r²SCAN's, and its conduction-band bottom 0.44 eV above r²SCAN's, whose gap is 0.42 eV with the supercell's settings. These values leave out spin–orbit coupling, which narrows the ground state's gap by 0.02 eV. The chemical potentials are bounded by the crystal's competing phases, calculated in our DFT code with r²SCAN at 0 K, and by O₂ at 1000 K and 1 bar, with free energies from CODATA and the NIST-JANAF tables. Any lower form of its own formula is ignored.", "p-type limit: 0.85 eV, counted from the valence-band top into the gap. With the Fermi level there, Sb on Rh (2+) costs nothing. This is in the growth that favours p-type doping most, with chemical potentials, counted from the elements at 0 K, of −4.21 eV for Ba, −0.91 eV for Rh, −3.74 eV for Sb and −1.45 eV for O, in equilibrium with solid Ba₅Sb₂O₁₀ (structure by analogy), solid Ba₅Rh₂O₉ (structure by analogy) and solid Ba₉Rh₈O₂₄ from the Materials Project. The limit depends on how stable solid Ba₅Sb₂O₁₀ and solid Ba₅Rh₂O₉ really are, for which only a predicted structure was used.", "In that growth, with the Fermi level at the valence-band top, the formation energies, in the order in which the donors would pin it, are −1.70 eV for Sb on Rh (2+), 0.33 eV for the O vacancy (2+), 5.81 eV for Ba on O (4+), 5.47 eV for Ba on O (3+, spin 1/2), 3.68 eV for interstitial Rh (2+, spin 1/2), 6.02 eV for interstitial Sb (3+), 4.61 eV for interstitial Ba (2+), 2.77 eV for Sb on Ba (+), 7.33 eV for Ba on O (2+), 4.00 eV for Rh on Ba (+), 4.42 eV for interstitial Rh (+), 6.29 eV for Rh on O (+) and 8.24 eV for Sb on O (+, spin 1). Where a defect costs more at a greater charge, by these energies it never takes that charge with the Fermi level in the gap. Sb on Rh (2+) has 6 O at 1.94 to 2.03 Å, where Rh had 6 O at 2.09 Å.", "n-type limit: 0.08 eV, counted from the conduction-band bottom into the gap. With the Fermi level there, Rh on Sb (2−) costs nothing. By HSE06's edges that is too near the edge to tell whether n-type doping is hindered. This is in the growth that favours n-type doping most, with chemical potentials, counted from the elements at 0 K, of −3.32 eV for Ba, 0.00 eV for Rh, −2.22 eV for Sb and −2.20 eV for O, in equilibrium with elemental Rh, solid Ba₅Sb₂O₁₀ (structure by analogy) and solid BaO from the Materials Project. The limit depends on how stable solid Ba₅Sb₂O₁₀ really is, for which only a predicted structure was used.", "In that growth, with the Fermi level at the conduction-band bottom, the formation energies, in the order in which the acceptors would pin it, are −0.17 eV for Rh on Sb (2−), 0.10 eV for Rh on Sb (−, spin 1/2), 0.75 eV for the Rh vacancy (3−), 1.43 eV for the Ba vacancy (2−), 2.69 eV for O on Rh (3−), 3.72 eV for the Sb vacancy (3−), 2.70 eV for interstitial O (2−), 4.62 eV for O on Sb (3−, spin 1), 3.97 eV for O on Ba (2−), 4.61 eV for O on Sb (2−, spin 3/2), 2.78 eV for interstitial O (−, spin 1/2), 4.72 eV for Rh on O (−) and 8.69 eV for Sb on O (−). Where a defect costs more at a greater charge, by these energies it never takes that charge with the Fermi level in the gap. Rh on Sb (2−) has 6 O at 2.07 to 2.12 Å, where Sb had 6 O at 1.99 Å.", "Interstitial Rh (3+), interstitial Sb (5+), interstitial Sb (4+), O on Ba (2+), O on Ba (+), O on Rh (+), O on Sb (+), Rh on O (3+), Rh on O (2+), Sb on O (3+), Sb on O (2+), Sb on Ba (3+), Sb on Ba (2+), the Ba vacancy (−), the Sb vacancy (−), the Sb vacancy (2−), O on Rh (−) and O on Sb (−) are left out, since each doesn't hold that charge here, and takes electrons from the valence band or from distant atoms. The Sb vacancy (5−), the Sb vacancy (4−), O on Ba (4−), O on Ba (3−), O on Rh (5−), O on Rh (4−), O on Sb (5−), O on Sb (4−), Ba on O (2−), Ba on O (−), Rh on O (3−), Rh on O (2−), Sb on O (3−) and Sb on O (2−) are left out, since each doesn't hold that charge here, and gives electrons to the conduction band or to distant atoms. Whether a defect holds a charge was tested only in PBEsol or r²SCAN, so a state that is left out might be held with the Fermi level between r²SCAN's band edge and HSE06's. Both limits lie beyond r²SCAN's own band edges, so such a state could pin the Fermi level sooner. A hole or an electron in a wide orbital that is made of a band's own states is taken to move with that band's edge from r²SCAN to HSE06. The formation energies above include that change, which is 1.97 eV for the Sb vacancy (3−).", "The remaining notes are on the crystal's structure and ground state.", "In our tests on compounds of Rh, Ir, Pd, Pt or Au with oxygen or a halogen, so narrow a gap in r²SCAN was typically 45 to 65% narrower than HSE06's, which may itself be too wide."]}, "run_times": {"this_property": ["Our DFT code, r²SCAN single point (14 atoms, 48 k-points): 5 s on 4 vCPUs (AMD EPYC).", "Our DFT code, HSE06 single point with band energies (14 atoms, 90 k-points, bands at 4 k-points): 2.3 min on 16 vCPUs (Intel Xeon).", "Our DFT code, r²SCAN single point with band energies (14 atoms, 90 k-points, bands at 4 k-points): 10 s on 4 vCPUs (AMD EPYC).", "Our DFT code, r²SCAN DFPT Γ-point phonons, permittivity and Born charges with their ground state (14 atoms, 200 k-points, further k-points of its own for the field's response): 98 s on 16 vCPUs (AMD EPYC).", "pydefect, finite-size charge corrections, 177 runs: 1 to 4 s each on 4 vCPUs, summing to 6.1 min.", "Its runs, timed or not, include those on the perfect crystal, and any on an element, but not those behind its hull of competing phases."]}}